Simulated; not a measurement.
{"formula": "La8Sn3Sb3", "space_group": "C2", "property": "Mössbauer parameters", "of": {"nucleus": "121Sb"}, "method": {"name": "r²SCAN+rVV10", "program": "dft", "known_error": "In our tests its isomer shifts missed 16 measured ones by 0.5 mm/s on average, and its quadrupole couplings missed 83 measured ones of various elements, three of them Sb's, by 10% in the median."}, "notes": ["The parameters are for atoms at rest. Velocities are for the γ ray of 37.13 keV. The coupling is eQVzz, for the ground level's tabulated quadrupole moment Q of −543 mb (Stone, IAEA, INDC(NDS)-0833, 2021). A site's number counts its element's sites in the structure's order.", "The hyperfine field rests on the calculated magnetic order, leaves out its orbital and dipolar parts, and isn't given as a value. At Sb in Pd₂MnSb it was 15% too large (Phys. Rev. C 13, OSTI 7362589).", "The isomer shift is against InSb, from the density at the nucleus by a straight line that is fitted to the measured shifts of 16 sites. In our tests that line put InSb itself at +0.47 mm/s, and not at zero. How well it ranks similar crystals hasn't been tested.", "Spin–orbit coupling is left out, which can move the gradients at and beside Sn and Sb. In our tests it moved some heavy elements' by next to nothing, and Bi's in Bi₂Se₃ by over half.", "The gradients are those of the magnetic state, whose order, uneven filling of the orbitals or slight distortion can give a site a gradient or an asymmetry that the structure's symmetry forbids."], "caution": "The crystal's structure or ground state is in some doubt; see the notes after the results.", "values": {"sites": {"Sb1": {"isomer_shift_mm_per_s": 1.23, "quadrupole_coupling_mm_per_s": -3.07, "Vzz_1e21_V_per_m2": 7.0, "asymmetry": 0.23, "Vzz_axis": "along b", "contact_hyperfine_field_T": null}, "Sb2": {"isomer_shift_mm_per_s": 1.19, "quadrupole_coupling_mm_per_s": -3.35, "Vzz_1e21_V_per_m2": 7.63, "asymmetry": 0.12, "Vzz_axis": "along c", "contact_hyperfine_field_T": null}}, "mean_isomer_shift_mm_per_s": 1.2}, "structure": {"cell": {"a": 13.771, "b": 9.737, "c": 9.725, "beta": 134.95}, "sites": [["La", "4c", 0.0696, 0, 0.7502], ["La", "4c", 0.0714, 0.3582, 0.8912], ["La", "4c", 0.1786, 0.7497, 0.2494], ["La", "4c", 0.1789, 0.6105, 0.6092], ["Sn", "2a", 0, 0.0552, 0], ["Sn", "4c", 0.1246, 0.6793, 0.8753], ["Sb", "2b", 0, 0.3038, 0.5], ["Sb", "4c", 0.2492, 0.4297, 0.3744]], "relaxed_in": "r²SCAN+rVV10", "starting_structure": "a guess, made by putting other elements into another crystal's structure, and relaxing or resizing it with learned potentials"}, "ground_state": {"method": "r²SCAN+rVV10", "program": "dft", "energy_above_hull_meV_per_atom": 1, "magnetic_order": "ferromagnetic", "kind_of_order_is_decided_in_this_method": false}, "notes_on_the_results": {"notes": ["At Sb1 the calculation gives a contact hyperfine field of −3.0 T, counted as positive along the crystal's net spin moment.", "At Sb2 the calculation gives a contact hyperfine field of −3.0 T, counted as positive along the crystal's net spin moment.", "By Löwdin's projections, Sb1's valence shell holds 1.52 s and 3.82 p electrons, of which the p orbital along the axis of Vzz holds 1.27 electrons, and the two across it 1.28 each on average; Sb2's valence shell holds 1.52 s and 3.80 p electrons, of which the p orbital along the axis of Vzz holds 1.26 electrons, and the two across it 1.27 each on average. These counts move charge from anions to cations, so they compare only between sites with like neighbours, and to about 0.03 electron. In our tests an imbalance of under 0.2 electron followed the gradient poorly. In a few test crystals an s electron was worth about −19 mm/s of shift, and a p electron +1.", "The remaining notes are on the crystal's structure and ground state.", "The magnetic order is undecided, since the lowest states are too close to rank with confidence. DFT often gives a metal weak moments that the real one lacks, so this one's may not be real."]}, "run_times": {"this_property": ["r²SCAN+rVV10 single point with electric field gradients, 2 runs (14 atoms, spin-polarised): 2.3 min (192 k-points) and 4.4 min (448 k-points) on 16 vCPUs (AMD EPYC).", "r²SCAN+rVV10 single point (14 atoms, 192 k-points, spin-polarised): 3.0 min on 16 vCPUs (AMD EPYC).", "Together these used 2.6 vCPU-hours."]}}